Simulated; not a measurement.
{"formula": "Li4Al3Si3O12Cl", "space_group": "P-43n", "property": "electronic permittivity and Born charges", "method": {"name": "HSE06 perturbation theory, with the ions held, on the structure from r²SCAN", "program": "dft", "known_error": "In our tests of HSE06 on 19 crystals without moments, the electronic permittivity was typically 2% from the measured one, and at worst 35% too low."}, "notes": ["The indices and the reflectance, at normal incidence, hold well below the gap and above the vibrations, and the polarisability is by Clausius and Mossotti's relation.", "Tensors have x along a and y in the plane of a and b, and a Born tensor is that of the atom at its site's listed position, with a row for each direction of the field.", "The structure's stability wasn't tested in HSE06.", "The remaining notes are on the crystal's structure and ground state.", "The gap in r²SCAN is typically 20 to 30% too narrow, by our tests."], "structure": {"cell": {"a": 8.425}, "sites": [["Li", "8e", 0.1743, 0.1743, 0.1743], ["Al", "6c", 0.25, 0.5, 0], ["Si", "6d", 0.25, 0, 0.5], ["O", "24i", 0.0927, 0.3683, 0.6433], ["Cl", "2a", 0, 0, 0]], "relaxed_in": "r²SCAN", "starting_structure": "a calculated one from the Materials Project"}, "values": {"electronic_permittivity": 2.32, "refractive_index": 1.52, "principal_refractive_indices": [1.523, 1.523, 1.523], "birefringence": 0.0, "reflectance_below_the_gap": 0.043, "electronic_polarisability_Å3_per_formula_unit": 21.8, "electronic_permittivity_tensor": [[2.32, 0, 0], [0, 2.32, 0], [0, 0, 2.32]], "born_charges_e": [{"site": "Li", "mean": 1.07, "tensor": [[1.07, 0, 0.02], [0.02, 1.07, 0], [0, 0.02, 1.07]]}, {"site": "Al", "mean": 2.6, "tensor": [[2.9, 0, 0], [0, 2.45, 0.21], [0, -0.21, 2.45]]}, {"site": "Si", "mean": 2.98, "tensor": [[3.21, 0, 0], [0, 2.87, -0.19], [0, 0.19, 2.87]]}, {"site": "O", "mean": -1.67, "tensor": [[-1.46, 0.14, 0.04], [0.19, -1.79, -0.57], [0.01, -0.58, -1.75]]}, {"site": "Cl", "mean": -1.05}]}, "ground_state": {"method": "r²SCAN", "program": "dft", "energy_above_hull_meV_per_atom": 5, "magnetic_order": "none"}, "run_times": {"this_property": ["HSE06 single point (46 atoms, 4 k-points): 11 s on 16 vCPUs (AMD EPYC).", "HSE06 DFPT permittivity and Born charges with their ground state (46 atoms, 4 k-points, further k-points of its own for the field's response): 69 s on 16 vCPUs (AMD EPYC).", "Together these used 21 vCPU-minutes."]}}